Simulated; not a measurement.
{"formula": "Pr3Si2S8Br", "space_group": "C2/c", "property": "relaxed structure and formation energy", "method": {"name": "r²SCAN", "program": "our DFT code", "known_error": "On compounds of trivalent lanthanides with 4f in the core in our tests, it missed measured volumes by 1.5% and five formation enthalpies by 0.1 eV per atom on average. Its competing phases and elements may have used any of our builds. Put on one zero, their energies agreed within 0.13 meV per atom in nine of ten, but about one magnetic run in fifty ended in another state."}, "notes": ["A learned potential took the relaxation's first steps, and DFT finished it. No distortion of lower symmetry was looked for, except any that an order of spins or orbitals brings, so the crystal may be unstable against one.", "The hull is built from a list of measured and predicted phases of these elements, in the same method. Most of those were relaxed by a learned potential and then loosely by DFT, which in a few left the potential's cell as it was.", "A label such as Pr1 counts that element's sites, in the structure's order.", "Pr is calculated as trivalent, with its 4f electrons held in the core, so their moment and levels are left out. Its PAW file is pslibrary's, regenerated with an added f projector that was set by agreement with VASP.", "Holding 4f in the core leaves false steps in formation energy from one lanthanide to the next. The energy above the hull mostly cancels these steps. A frozen 4f shell overstates the lanthanides' contraction. In our r²SCAN tests against measured cells, insulators' volumes were typically 2% too large with Pr or Nd and 1 to 2% too small with Dy to Tm, against 0.5% too large with Y, La or Lu.", "The gap in r²SCAN is usually too narrow, but the 4f levels that are left out, above all Pr's and Tb's, can really lie inside a wide gap, and make the real one narrower still."], "structure": {"cell": {"a": 15.831, "b": 7.786, "c": 11.005, "beta": 97.21}, "sites": [["Pr", "4e", 0, 0.1073, 0.25], ["Pr", "8f", 0.1952, 0.379, 0.6844], ["Si", "8f", 0.1602, 0.034, 0.0305], ["S", "8f", 0.0668, 0.1546, 0.5495], ["S", "8f", 0.1459, 0.2467, 0.1448], ["S", "8f", 0.1487, 0.0946, 0.842], ["S", "8f", 0.2169, 0.4287, 0.4155], ["Br", "4e", 0, 0.5047, 0.25]], "relaxed_in": "r²SCAN", "before_relaxation": {"source": "a measured one from the Crystallography Open Database", "space_group": "C2/c", "cell": {"a": 15.626, "b": 7.701, "c": 10.889, "beta": 97.5}, "sites": [["Pr", "4e", 0, 0.1107, 0.25], ["Pr", "8f", 0.1942, 0.3801, 0.6829], ["Si", "8f", 0.1594, 0.0345, 0.029], ["S", "8f", 0.0658, 0.1573, 0.5464], ["S", "8f", 0.1446, 0.2488, 0.1433], ["S", "8f", 0.1484, 0.0955, 0.8391], ["S", "8f", 0.2164, 0.4288, 0.4146], ["Br", "4e", 0, 0.509, 0.25]]}}, "values": {"formation_energy_eV_per_atom": -1.735, "energy_above_hull_meV_per_atom": 0, "band_gap_eV": 3.11, "gap_is_direct": false, "least_direct_gap_eV": 3.13, "density_g_per_cm3": 4.02, "volume_Å3_per_atom": 24.03, "magnetic_order_without_4f_moments": "none", "dimensions_of_bonding": 3, "is_polar": false, "nearest_neighbours_Å": {"Si–S": 2.11, "Pr–S": 2.91, "Pr–Br": 3.09}, "neighbours": {"Pr1": "8 S (4 at 2.91 to 2.92 and 4 at 3.28 to 3.35 Å) and 1 Br at 3.09 Å", "Pr2": "8 S at 2.93 to 3.10 Å and 1 Br at 3.38 Å", "Si": "4 S (3 at 2.11 and 1 at 2.13 Å) [SiS₄ tetrahedron, angles 106 to 114°]", "S1, S2, S3 and S4": "1 Si at 2.11 to 2.13 Å and 3 Pr at 2.91 to 3.35 Å", "Br": "3 Pr (1 at 3.09 and 2 at 3.38 Å)"}, "shortest_distances_of_other_pairs_Å": {"Pr–Si": 3.64}, "lowest_mixture_of_other_formulas": [{"formula": "Pr4Si3S12", "space_group": "P2_1/c", "share_of_atoms": 0.905, "formation_energy_eV_per_atom": -1.668, "structure_is_by_analogy": true}, {"formula": "PrBr3", "space_group": "P6_3/m", "share_of_atoms": 0.095, "formation_energy_eV_per_atom": -2.188, "structure_is_from": "the Materials Project"}], "energy_above_that_mixture_meV_per_atom": -18}, "measured": ["Measured at an unlisted temperature: a = 15.626 Å, b = 7.701 Å, c = 10.889 Å and β = 97.50° (Hatscher and Urland, Zeitschrift für anorganische und allgemeine Chemie 628, 608, 2002; COD 1535135). The relaxed volume is 3.6% larger. In the measured cell, the relaxed fractional coordinates put every atom within 0.05 Å of its measured place.", "Measured: density 4.168 g/cm³ (single crystal, X-ray density).", "Measured: volume 23.20 Å³/atom (diffraction)."], "notes_on_the_results": {"notes": ["Through its 8 S and 1 Br, Pr1 shares edges with 8 Pr and 4 Si, and corners with 2 Pr. Through its 8 S and 1 Br, Pr2 shares faces with 2 Pr, edges with 4 Pr and 3 Si, and corners with 4 Pr and 2 Si. Through its 4 S, Si shares edges with 5 Pr, and corners with 2 Pr.", "The formation energy is relative to double hcp Pr, diamond Si, orthorhombic S₈ and solid Br₂.", "No other structure of this formula was found to lie lower.", "The relaxed crystal is itself among the listed phases, one from the Materials Project, and the Materials Project or the COD lists a sample in its space group.", "No moments survive from a start with parallel spins.", "The band gap is indirect, from Γ to a point near k = (0.17, 0, 0.44). At their nearest, the two edges' k-points lie 0.27 Å⁻¹ apart. The least direct gap lies at Γ. Here k is in the reciprocal axes of the conventional cell."]}, "run_times": {"relaxation_and_ground_state": ["The learned potential PET-OMat, first guess at the structure, which DFT may not use (28 atoms): 10 s on 4 vCPUs (Intel Xeon).", "Our DFT code, r²SCAN single point, 2 runs (28 atoms): 13 s (18 k-points, spin-polarised) and 13 s (64 k-points) on 16 vCPUs (AMD EPYC).", "Our DFT code, r²SCAN relaxation (28 atoms, 18 k-points, 6 steps): 14 s on 16 vCPUs (AMD EPYC).", "Our DFT code, r²SCAN single point with band energies, 3 runs (28 atoms, 18 k-points): from 10 s (bands at 10 k-points) to 20 s (bands at 51 k-points) on 16 vCPUs (AMD EPYC), summing to 49 s.", "Together these used 24 vCPU-minutes."]}}